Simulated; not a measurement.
{"formula": "RuTeSe", "space_group": "P2_1/c", "property": "spin–orbit splittings at the band edges", "method": {"name": "r²SCAN with spin–orbit coupling", "program": "dft", "known_error": "In our tests on 11 semiconductors with no atom heavier than tellurium, r²SCAN's split-off energies were typically 5% under the measured ones (in Carrier and Wei, arXiv:cond-mat/0403409), while its gaps are usually too narrow, and its spin splittings have had only one test against measurement (Sakano et al., arXiv:1205.3005)."}, "notes": ["The bands, and so the gap, were made self-consistent with spin–orbit coupling, with no atom moved.", "The crystal has an inversion, which with time reversal keeps every level twofold, so no band's spins are split.", "Coordinates of k are in the reciprocal axes of the conventional cell."], "caution": "The crystal's structure or ground state is in some doubt; see the notes after the results.", "structure": {"cell": {"a": 6.434, "b": 6.222, "c": 6.444, "beta": 105.36}, "sites": [["Ru", "4e", 0.2413, 0.0063, 0.2459], ["Te", "4e", 0.3533, 0.6285, 0.1435], ["Se", "4e", 0.14, 0.1292, 0.8572]], "relaxed_in": "r²SCAN", "starting_structure": "a calculated one from the Alexandria database"}, "values": {"r²SCAN_gap_without_the_coupling_eV": 0.73, "r²SCAN_gap_with_the_coupling_eV": 0.68, "valence_top_at": "near k = (0.37, 0, −0.4)", "conduction_bottom_at": "zone-boundary point k = (0.5, 0.5, −0.5)", "valence_spin_splitting_meV": 0, "valence_spin_splitting_coefficient_α_eV_Å": 0, "conduction_spin_splitting_meV": 0, "conduction_spin_splitting_coefficient_α_eV_Å": 0}, "ground_state": {"method": "r²SCAN", "program": "dft", "energy_above_hull_meV_per_atom": 22, "magnetic_order": "none"}, "notes_on_the_results": {"notes": ["Without the coupling, neither edge is a threefold level that lies clear of the other bands, so no split-off energy is given.", "The remaining notes are on the crystal's structure and ground state.", "Another structure of this formula, one from the Materials Project in space group P2_13, lies 6 meV per atom below the crystal.", "Without spin–orbit coupling, a narrow gap in r²SCAN of a compound of Sb, Te, Hg or Tl can be too wide as well as too narrow."]}, "run_times": {"this_property": ["r²SCAN+SOC single point with band energies (12 atoms, 72 k-points, with a search for the band edges over many further k-points): 25 s on 16 vCPUs (AMD EPYC)."]}}